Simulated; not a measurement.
{"formula": "C22H24La2O16", "space_group": "P-1", "property": "one free layer's structure and bands, and the energy to peel it off the crystal", "method": {"name": "r²SCAN+rVV10, with HSE06 for the gap that is marked so", "program": "dft", "known_error": "In our tests its exfoliation energies lay within the wide scatter of measurements for three crystals and 35% under the one measurement for a fourth, the gaps of 11 monolayers were on average a fifth narrower than tunnelling spectra give on a substrate (which itself narrows them), and the ionisation energies of three dichalcogenides were within 0.15 eV of the usual values on a substrate, so that with the narrow gaps their affinities came out 0.4 to 0.6 eV too large, while wide-gap BN's ionisation energy was 1.5 eV too small. Those tests were all without HSE06."}, "notes": ["The layers touch through hydrogen atoms and may be held by hydrogen bonds, which hold none of the crystals in our tests.", "Here k is in the reciprocal vectors of the layer's cell.", "The layer's values leave out spin–orbit coupling.", "The shortest contact between the crystal's layers is H–O.", "The layer was relaxed with about 14 Å of vacuum between its images, keeping its symmetry, and wasn't tested for distortions or unstable vibrations. Its cell is converged to about 0.3% by its stress, with any steps made between relaxations in fixed cells.", "The space group and the ground state are the bulk crystal's, as are the sizes of the errors in the later notes, though their warnings about the method hold for the layer too.", "The remaining notes are on the crystal's structure and ground state.", "The gap in r²SCAN+rVV10 is typically 20 to 30% too narrow, by our tests."], "caution": "Some of these results are doubtful; see the notes after them.", "structure": {"free_layer": {"layer_group_in_its_standard_setting": "p-1", "cell": {"a": 7.041, "b": 10.693, "gamma": 109.63}, "columns": ["element", "x", "y", "height_Å"], "atoms": [["La", 0.1972, 0.4041, -0.78], ["La", 0.8028, 0.5959, 0.78], ["H", 0.7419, 0.8263, -6.187], ["H", 0.839, 0.0699, -5.794], ["H", 0.7577, 0.6773, -4.328], ["H", 0.0056, 0.4243, -3.438], ["H", 0.3867, 0.5263, -3.328], ["H", 0.9686, 0.5452, -2.647], ["H", 0.5864, 0.5414, -2.522], ["H", 0.9717, 0.0132, -1.716], ["H", 0.69, 0.1593, -1.567], ["H", 0.4358, 0.1563, -1.441], ["H", 0.5682, 0.9126, -0.967], ["H", 0.3178, 0.9124, -0.793], ["H", 0.6822, 0.0876, 0.793], ["H", 0.4318, 0.0874, 0.967], ["H", 0.5642, 0.8437, 1.441], ["H", 0.31, 0.8407, 1.567], ["H", 0.0283, 0.9868, 1.716], ["H", 0.4136, 0.4586, 2.522], ["H", 0.0314, 0.4548, 2.647], ["H", 0.6133, 0.4737, 3.328], ["H", 0.9944, 0.5757, 3.438], ["H", 0.2423, 0.3227, 4.328], ["H", 0.161, 0.9301, 5.794], ["H", 0.2581, 0.1737, 6.187], ["C", 0.7913, 0.8672, -5.206], ["C", 0.8464, 0.0033, -4.995], ["C", 0.7992, 0.7833, -4.162], ["C", 0.9143, 0.0564, -3.74], ["C", 0.9781, 0.2023, -3.468], ["C", 0.8617, 0.8359, -2.894], ["C", 0.9213, 0.9724, -2.696], ["C", 0.863, 0.7513, -1.722], ["C", 0.5763, 0.1723, -0.892], ["C", 0.6495, 0.3121, -0.371], ["C", 0.4599, 0.9287, -0.26], ["C", 0.5401, 0.0713, 0.26], ["C", 0.3505, 0.6879, 0.371], ["C", 0.4237, 0.8277, 0.892], ["C", 0.137, 0.2487, 1.722], ["C", 0.0788, 0.0276, 2.696], ["C", 0.1383, 0.1641, 2.894], ["C", 0.0218, 0.7977, 3.468], ["C", 0.0857, 0.9436, 3.74], ["C", 0.2008, 0.2167, 4.162], ["C", 0.1536, 0.9967, 4.995], ["C", 0.2087, 0.1328, 5.206], ["O", 0.9378, 0.2791, -4.261], ["O", 0.0655, 0.4998, -2.805], ["O", 0.4478, 0.4821, -2.708], ["O", 0.0712, 0.238, -2.355], ["O", 0.8105, 0.6244, -1.861], ["O", 0.9105, 0.8041, -0.596], ["O", 0.8358, 0.3716, -0.144], ["O", 0.525, 0.3714, -0.11], ["O", 0.475, 0.6286, 0.11], ["O", 0.1642, 0.6284, 0.144], ["O", 0.0895, 0.1959, 0.596], ["O", 0.1895, 0.3756, 1.861], ["O", 0.9288, 0.762, 2.355], ["O", 0.5522, 0.5179, 2.708], ["O", 0.9345, 0.5002, 2.805], ["O", 0.0622, 0.7209, 4.261]], "relaxed_in": "r²SCAN+rVV10"}, "bulk_crystal": {"cell": {"a": 7.028, "b": 9.909, "c": 10.707, "alpha": 97.8, "beta": 109.84, "gamma": 104.6}, "sites": [["La", "2i", 0.253, 0.4086, 0.0725], ["H", "2i", 0.0454, 0.6688, 0.6978], ["H", "2i", 0.0317, 0.8651, 0.292], ["H", "2i", 0.1045, 0.396, 0.567], ["H", "2i", 0.1402, 0.5835, 0.4352], ["H", "2i", 0.1103, 0.8649, 1.0075], ["H", "2i", 0.2424, 0.1161, 0.9166], ["H", "2i", 0.2215, 0.7738, 0.1053], ["H", "2i", 0.1868, 0.8315, 0.5273], ["H", "2i", 0.2928, 0.655, 0.6958], ["H", "2i", 0.3614, 0.3176, 0.4445], ["H", "2i", 0.4301, 0.2353, 0.9018], ["H", "2i", 0.4166, 0.0411, 0.7209], ["C", "2i", 0.0157, 0.4726, 0.565], ["C", "2i", 0.1025, 0.1237, 0.216], ["C", "2i", 0.1383, 0.5959, 0.6953], ["C", "2i", 0.1354, 0.9564, 0.3774], ["C", "2i", 0.1765, 0.5377, 0.8212], ["C", "2i", 0.1865, 0.0935, 0.3537], ["C", "2i", 0.2224, 0.9381, 0.5091], ["C", "2i", 0.3202, 0.2111, 0.4624], ["C", "2i", 0.3524, 0.056, 0.6182], ["C", "2i", 0.3993, 0.1936, 0.595], ["C", "2i", 0.4706, 0.6756, 0.2927], ["O", "2i", 0.0769, 0.9513, 0.8731], ["O", "2i", 0.0374, 0.5146, 0.8733], ["O", "2i", 0.0899, 0.7969, 0.065], ["O", "2i", 0.2218, 0.2336, 0.1996], ["O", "2i", 0.3452, 0.2144, 0.9571], ["O", "2i", 0.3456, 0.5058, 0.873], ["O", "2i", 0.4013, 0.6876, 0.1682], ["O", "2i", 0.4324, 0.5544, 0.3188]], "relaxed_in": "r²SCAN+rVV10", "starting_structure": "a measured one from the Crystallography Open Database"}}, "values": {"exfoliation_energy_meV_per_Å2": 23.0, "exfoliation_energy_meV_per_atom": 25, "layer_band_gap_eV": 3.9, "layer_gap_is_direct": null, "layer_least_direct_gap_eV": 3.92, "layer_least_direct_gap_at": "k = (0.5, −0.5)", "layer_band_gap_hse06_eV": 5.04, "layer_ionisation_energy_eV": 6.49, "layer_electron_affinity_eV": 2.59, "layer_magnetic_order": "none", "layer_thickness_between_outermost_nuclei_Å": 12.37, "layer_strain_when_freed_percent": {"least": -0.9, "greatest": 1.1}, "layer_spacing_in_the_crystal_Å": 9.3, "shortest_contact_between_layers_Å": 1.65}, "ground_state": {"method": "r²SCAN+rVV10", "program": "dft", "energy_above_hull_meV_per_atom": 113, "magnetic_order": "none"}, "notes_on_the_results": {"notes": ["The layer changes its shape when it's freed, with atoms moving by up to 0.6 Å.", "The crystal's layers may have a better stacking, from which peeling would take more, but the search for it didn't settle.", "The layer's gap comes out indirect, with its valence top at k = (0.5, 0) and its conduction bottom at k = (0.5, −0.5), but by under 0.1 eV, too little for the method to settle.", "In HSE06, by the DFT code, at the same positions and without spin–orbit coupling, the layer's gap is 5.04 eV, direct or nearly so. The crystal's gap in HSE06 is 4.63 eV.", "The remaining notes are on the crystal's structure and ground state.", "The crystal's relaxation moved far from the starting structure."]}, "run_times": {"this_property": ["r²SCAN+rVV10 single point, 18 runs (64 atoms): from 15 s (36 k-points) to 21 s (12 k-points, cell with vacuum) on 16 vCPUs (AMD EPYC), summing to 5.3 min.", "r²SCAN+rVV10 relaxation in a fixed cell, 8 runs (64 atoms, 12 k-points, cell with vacuum): from 55 s (8 steps) to 2.9 min (25 steps) on 16 vCPUs (AMD EPYC), summing to 14 min.", "r²SCAN+rVV10 single point with band energies, 2 runs (64 atoms, 12 k-points, cell with vacuum): 84 s (bands at 65 k-points) and 1.8 min (bands at 56 k-points) on 16 vCPUs (AMD EPYC).", "HSE06 single point with band energies, 2 runs (64 atoms): 25 s (12 k-points, bands at 2 k-points) and 58 s (6 k-points, bands at 3 k-points, cell with vacuum) on 32 vCPUs (AMD EPYC).", "Together these used 6.8 vCPU-hours."]}}